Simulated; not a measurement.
{"material": "amorphous SiO₂/largely crystalline HfO₂ with an oxide layer of Ta, at 10.9×10¹⁴ cations/cm²", "family": "thinner and thicker dipole layers between amorphous silica and largely crystalline hafnia", "design": {"dopant": "Ta", "codopant": null, "share": 50, "cations": 12}, "added_cations_1e14_per_cm2": {"Ta": 10.88}, "method": "Learned potentials made this structure. NEP89 quenched the two films, and PET-MAD relaxed them, and then, with every mass set to 25 u, melted the middle of the stack at 5000 K, held it at 3200 K for 4.5 ps, cooled it to 1400 K in 9 ps and then to 100 K, and relaxed it. r²SCAN at 500 eV (PAW, Γ point, dipole correction) then relaxed it for up to 12 steps, towards 0.12 eV/Å. Atoms tagged 0 stayed where the potentials put them, and those tagged 2 moved as one body. The undoped stacks' and crystalline oxides' values were calculated beforehand in the DFT code, with the same PAW files. A threshold shift is the vacuum step of a blank, which is the same stack with a layer of HfO₂, less this stack's. The blank's layer has as many cations as this one. What HSE06 adds to the blank is taken from a blank with eight. No cell was tested for whether bonds still join the silica to the hafnia.", "check_against_measurements": "At this dose the method failed its check. With La, Al and Y, mean shifts from the blank were 0.37 V off, where predicting no shift gives 0.29, though the three came out in the measured order. From the stack with no layer, which wasn't the check's zero, they were 0.20 V off. The measured values were interpolated or scaled from other doses, and the other elements and quantities are unchecked at this one. Measured with Ta alone, in other stacks: about +0.1 V from a cap of unknown dose (Sato et al., VLSI Symposium 2008).", "limits": "There is no silicon channel, gate metal or fixed charge, and the layer was put at the interface by hand. The potentials have no explicit long-range electrostatics. PET-MAD's energies favour large dipoles more than r²SCAN's do, so it probably exaggerates differences between layers. The slab's free faces can set its gap. The melt's height is fixed by an assumed volume for each oxide, which the added thickness mostly repeats.", "note": "This is one small glass. Its step scatters from glass to glass by 0.6 to 1.2 V, depending on the layer, so only the mean of many is a prediction. A state's shares are as the DFT code divides it among the atoms, and another division would give other shares.", "zero_of_the_shifts": "The blank only adds HfO₂ to HfO₂, which should shift nothing, yet its vacuum step lies 0.41 ± 0.05 V from that of the stack with no layer, for an unknown cause. So the zero of these shifts is unsure by about that much, and those from the blank were mostly more negative than the measured ones. This layer's mean shift is negative from the blank and positive from the stack with no layer, so the calculation doesn't show which way it moves a threshold.", "threshold_shift_of_all_cells_V": {"mean": -0.365, "standard_error": 0.061, "cells": 128, "mean_from_the_stack_with_no_layer": 0.045}, "r2SCAN": {"vacuum_step_hafnia_less_silica_eV": -1.661, "slab_gap_eV": 3.677, "highest_filled_state_shares": {"O": 0.96, "Si": 0.0, "Hf": 0.02, "Ta": 0.02}, "lowest_empty_state_shares": {"O": 0.35, "Si": 0.0, "Hf": 0.06, "Ta": 0.59}, "threshold_shift_V": 0.592, "largest_force_left_eV_per_angstrom": 0.089, "dopants": {"Ta": {"effective_coordination_number": 4.92, "oxygen_bond_angstrom": 1.935, "share_of_its_oxygens_on_Si": 0.1, "share_of_its_oxygens_on_Hf": 0.48}}, "Si_O_Si_bridges": 46, "oxygens_on_one_Si": 4, "O_O_bonds": 0}, "HSE06_on_that_structure": {"vacuum_step_hafnia_less_silica_eV": -1.78, "slab_gap_eV": 4.742}, "structure_from_the_learned_potentials": {"cell_angstrom": [10.5, 10.5, 31.0], "elements": "O O Si O Si O Si O O O O Si O Si O O Si O O O O O O Si O O O O Si O O O Si Si Si O O Si O O Si O Si O O Si Si O O Si O Si Si O Si Si O O O O O O O O O O O Si O O Si Si O O Hf Hf O O O Hf Hf O O O O Hf Hf O Hf O Hf Hf O O O O O O O Hf Hf O O O O O O O O O Hf Hf O O O Hf Hf O O Hf O Hf O O O O Hf O Hf Hf O Hf Hf O O O O O Hf O Hf O O O O O O Ta Ta O O O O O Ta Ta O O Ta O O Ta Ta O Ta O O O O O O O O O O O O Ta O O Ta O Ta O Ta O", "tags": "000011001110110101010000001100001000010110110011101011110100011001001010111221221112122122212111212211112111122112121222212221112221122212121221111111111111111111111111111111111111111111", "positions_angstrom": [[2.664, 7.051, 7.287], [5.564, 3.476, 7.758], [6.219, 0.589, 6.788], [2.446, 10.055, 8.698], [4.472, 4.3, 11.554], [5.721, 0.294, 9.973], [6.163, 3.412, 6.258], [1.375, 8.033, 5.254], [9.235, 9.435, 12.04], [6.732, 6.645, 9.851], [10.345, 7.171, 12.207], [8.824, 4.387, 7.076], [4.981, 5.881, 11.651], [6.799, 2.425, 12.013], [7.292, 1.156, 7.9], [1.076, 5.621, 10.466], [5.41, 6.345, 5.764], [4.129, 7.187, 9.597], [6.736, 7.254, 5.455], [0.275, 10.43, 9.967], [0.376, 8.959, 7.506], [8.032, 5.595, 7.756], [9.531, 3.603, 8.316], [0.558, 3.048, 8.338], [3.46, 4.846, 8.337], [6.916, 9.828, 6.054], [5.533, 3.396, 12.435], [7.071, 2.49, 10.394], [0.179, 8.973, 5.907], [4.008, 6.889, 5.07], [3.392, 2.081, 8.359], [5.607, 4.732, 5.441], [1.357, 4.164, 11.082], [7.649, 8.38, 6.246], [3.836, 6.4, 8.214], [9.908, 4.815, 5.935], [5.872, 1.86, 5.791], [9.622, 0.152, 11.077], [5.21, 6.528, 7.363], [1.109, 8.061, 9.901], [9.74, 2.772, 12.877], [7.77, 8.082, 7.856], [5.397, 7.115, 10.624], [9.308, 6.86, 9.737], [9.162, 8.438, 5.608], [3.307, 0.58, 7.736], [7.976, 6.804, 8.831], [0.732, 1.281, 16.16], [0.171, 3.876, 12.133], [0.934, 4.253, 5.83], [2.85, 4.167, 11.812], [4.21, 3.451, 8.622], [7.099, 1.105, 9.527], [6.516, 0.804, 12.347], [1.007, 9.377, 8.973], [5.544, 10.203, 11.48], [0.987, 2.714, 5.208], [4.667, 3.582, 10.138], [1.383, 4.032, 7.359], [1.86, 5.415, 5.197], [4.829, 0.07, 7.484], [1.204, 3.102, 9.83], [8.342, 0.307, 10.111], [2.594, 0.757, 6.281], [7.766, 3.491, 6.276], [6.0, 0.092, 15.388], [0.278, 0.039, 5.401], [2.464, 6.873, 5.667], [5.717, 8.562, 11.325], [0.528, 1.597, 7.59], [0.175, 6.954, 10.626], [1.073, 1.298, 6.06], [4.766, 3.429, 22.188], [9.626, 3.367, 22.322], [8.95, 5.155, 21.766], [2.402, 8.672, 25.509], [0.932, 8.675, 24.115], [10.376, 4.896, 20.198], [8.903, 8.683, 23.908], [2.404, 1.67, 25.508], [1.145, 10.214, 19.969], [1.778, 3.266, 17.972], [6.47, 9.765, 18.33], [1.257, 10.423, 25.93], [10.14, 6.805, 22.119], [2.403, 5.168, 25.506], [10.32, 3.421, 24.393], [9.863, 3.202, 17.698], [7.657, 5.173, 25.493], [3.701, 6.92, 25.879], [5.066, 6.922, 24.403], [3.114, 1.779, 21.888], [3.7, 10.421, 25.884], [0.333, 5.133, 16.318], [3.458, 7.413, 17.592], [10.003, 10.419, 22.277], [8.903, 1.672, 23.911], [4.338, 1.93, 16.884], [0.935, 5.17, 24.11], [5.064, 10.422, 24.406], [5.866, 3.374, 20.413], [4.783, 8.352, 14.107], [2.274, 10.422, 21.8], [7.323, 4.801, 20.65], [3.649, 8.676, 23.923], [7.761, 7.821, 19.838], [2.336, 6.923, 22.011], [6.399, 1.835, 18.941], [6.864, 1.937, 21.407], [6.178, 8.673, 24.11], [5.067, 3.421, 24.403], [6.492, 1.362, 16.967], [2.206, 3.571, 21.907], [6.181, 1.67, 24.116], [4.139, 4.864, 16.875], [10.322, 6.922, 24.392], [3.559, 8.737, 21.785], [8.954, 6.925, 25.861], [6.51, 10.42, 25.928], [7.656, 8.673, 25.495], [8.906, 5.174, 23.908], [8.898, 8.617, 21.73], [1.256, 3.422, 25.93], [8.952, 10.425, 25.871], [3.653, 1.669, 23.922], [2.354, 8.538, 20.041], [3.278, 2.061, 18.515], [4.846, 10.423, 22.233], [7.658, 1.671, 25.499], [10.318, 10.425, 24.396], [3.701, 3.418, 25.879], [6.016, 0.176, 20.323], [3.346, 5.172, 21.841], [6.181, 5.173, 24.109], [6.511, 3.426, 25.924], [1.259, 6.919, 25.924], [7.694, 10.141, 21.251], [8.951, 3.424, 25.864], [1.006, 6.921, 20.357], [3.652, 5.168, 23.922], [8.768, 1.499, 21.818], [0.934, 1.673, 24.114], [6.512, 6.924, 25.922], [4.893, 6.998, 22.317], [10.012, 1.392, 12.053], [4.931, 5.421, 20.498], [2.601, 5.661, 19.726], [9.294, 8.182, 13.521], [6.203, 6.92, 20.778], [5.242, 8.63, 20.492], [8.113, 2.983, 12.785], [2.467, 3.5, 15.372], [4.232, 10.346, 12.423], [0.034, 10.44, 18.349], [4.497, 0.067, 14.347], [9.936, 10.439, 16.515], [4.36, 3.723, 19.025], [8.415, 0.97, 16.66], [10.087, 6.796, 16.848], [7.498, 7.447, 13.605], [4.31, 1.502, 20.277], [0.237, 3.199, 19.284], [2.608, 9.007, 17.146], [9.628, 9.673, 14.687], [4.519, 3.555, 15.438], [6.284, 3.062, 15.891], [5.094, 5.253, 14.526], [7.579, 6.947, 22.117], [2.749, 10.452, 18.382], [1.67, 1.8, 20.03], [9.577, 1.951, 20.076], [3.244, 9.854, 15.615], [5.83, 6.662, 18.708], [9.915, 7.113, 14.929], [10.361, 8.666, 20.406], [0.914, 8.668, 16.536], [8.864, 8.716, 17.138], [4.113, 5.711, 18.518], [6.309, 7.519, 16.269], [0.608, 6.952, 18.409], [5.893, 7.017, 14.551], [8.429, 6.338, 17.54], [7.298, 8.029, 17.92], [10.178, 2.959, 14.433], [0.736, 3.268, 16.023], [4.23, 1.909, 14.308]]}, "structure_after_r2SCAN": {"cell_angstrom": [10.5, 10.5, 31.0], "elements": "O O Si O Si O Si O O O O Si O Si O O Si O O O O O O Si O O O O Si O O O Si Si Si O O Si O O Si O Si O O Si Si O O Si O Si Si O Si Si O O O O O O O O O O O Si O O Si Si O O Hf Hf O O O Hf Hf O O O O Hf Hf O Hf O Hf Hf O O O O O O O Hf Hf O O O O O O O O O Hf Hf O O O Hf Hf O O Hf O Hf O O O O Hf O Hf Hf O Hf Hf O O O O O Hf O Hf O O O O O O Ta Ta O O O O O Ta Ta O O Ta O O Ta Ta O Ta O O O O O O O O O O O O Ta O O Ta O Ta O Ta O", "tags": "000011001110110101010000001100001000010110110011101011110100011001001010111221221112122122212111212211112111122112121222212221112221122212121221111111111111111111111111111111111111111111", "positions_angstrom": [[2.664, 7.051, 7.287], [5.564, 3.476, 7.758], [6.219, 0.589, 6.788], [2.446, 10.055, 8.698], [4.441, 4.199, 11.6], [5.685, 0.162, 9.912], [6.163, 3.412, 6.258], [1.375, 8.033, 5.254], [9.002, 9.146, 11.898], [6.777, 6.516, 9.848], [10.384, 7.026, 12.108], [8.824, 4.387, 7.076], [5.054, 5.78, 11.74], [6.722, 2.252, 11.963], [7.292, 1.156, 7.9], [1.036, 5.455, 10.426], [5.41, 6.345, 5.764], [4.164, 7.087, 9.645], [6.736, 7.254, 5.455], [0.244, 10.194, 10.014], [0.376, 8.959, 7.506], [8.032, 5.595, 7.756], [9.531, 3.603, 8.316], [0.558, 3.048, 8.338], [3.46, 4.846, 8.337], [6.916, 9.828, 6.054], [5.425, 3.159, 12.422], [6.995, 2.365, 10.355], [0.179, 8.973, 5.907], [4.008, 6.889, 5.07], [3.392, 2.081, 8.359], [5.607, 4.732, 5.441], [1.328, 4.022, 11.088], [7.649, 8.38, 6.246], [3.836, 6.4, 8.214], [9.908, 4.815, 5.935], [5.872, 1.86, 5.791], [9.506, -0.107, 11.026], [5.21, 6.528, 7.363], [1.231, 7.9, 9.806], [9.638, 2.533, 12.766], [7.77, 8.082, 7.856], [5.458, 6.996, 10.632], [9.356, 6.857, 9.663], [9.162, 8.438, 5.608], [3.307, 0.58, 7.736], [7.991, 6.795, 8.816], [0.476, 0.758, 16.001], [0.144, 3.634, 12.111], [0.934, 4.253, 5.83], [2.817, 4.08, 11.831], [4.21, 3.451, 8.622], [7.058, 0.99, 9.496], [6.467, 0.642, 12.28], [1.052, 9.278, 8.963], [5.54, 10.044, 11.408], [0.987, 2.714, 5.208], [4.662, 3.614, 10.136], [1.383, 4.032, 7.359], [1.86, 5.415, 5.197], [4.829, 0.07, 7.484], [1.214, 2.991, 9.819], [8.303, 0.158, 10.004], [2.594, 0.757, 6.281], [7.766, 3.491, 6.276], [5.76, -0.457, 15.098], [0.278, 0.039, 5.401], [2.464, 6.873, 5.667], [5.842, 8.434, 11.278], [0.528, 1.597, 7.59], [0.23, 6.847, 10.532], [1.073, 1.298, 6.06], [4.431, 2.789, 21.9], [9.308, 2.737, 22.051], [8.632, 4.532, 21.507], [2.06, 8.029, 25.232], [0.59, 8.032, 23.838], [10.074, 4.314, 19.978], [8.561, 8.04, 23.631], [2.062, 1.028, 25.231], [0.819, 9.589, 19.795], [1.524, 2.689, 17.814], [6.135, 9.154, 18.055], [0.915, 9.781, 25.652], [9.813, 6.183, 21.869], [2.061, 4.526, 25.229], [9.978, 2.779, 24.116], [9.621, 2.687, 17.523], [7.315, 4.531, 25.216], [3.359, 6.278, 25.601], [4.724, 6.28, 24.126], [2.809, 1.156, 21.603], [3.358, 9.779, 25.606], [0.14, 4.645, 16.111], [3.142, 6.734, 17.374], [9.698, 9.794, 21.983], [8.561, 1.03, 23.634], [4.095, 1.249, 16.657], [0.593, 4.528, 23.833], [4.722, 9.78, 24.128], [5.576, 2.745, 20.141], [4.487, 7.885, 13.813], [1.984, 9.782, 21.576], [7.014, 4.185, 20.386], [3.307, 8.034, 23.645], [7.442, 7.216, 19.56], [2.021, 6.289, 21.756], [6.14, 1.243, 18.695], [6.54, 1.309, 21.161], [5.836, 8.031, 23.832], [4.725, 2.779, 24.125], [6.209, 0.793, 16.727], [1.878, 2.948, 21.626], [5.839, 1.028, 23.839], [3.982, 4.225, 16.662], [9.98, 6.28, 24.114], [3.252, 8.097, 21.513], [8.612, 6.283, 25.584], [6.168, 9.778, 25.65], [7.314, 8.031, 25.217], [8.564, 4.532, 23.63], [8.566, 7.986, 21.446], [0.914, 2.78, 25.652], [8.61, 9.783, 25.594], [3.311, 1.027, 23.645], [2.042, 7.917, 19.787], [2.99, 1.396, 18.244], [4.55, 9.771, 21.964], [7.316, 1.029, 25.221], [9.976, 9.783, 24.118], [3.359, 2.775, 25.601], [5.713, -0.456, 20.04], [3.03, 4.539, 21.555], [5.839, 4.531, 23.831], [6.169, 2.783, 25.646], [0.917, 6.277, 25.647], [7.399, 9.528, 20.957], [8.609, 2.781, 25.587], [0.692, 6.291, 20.111], [3.31, 4.526, 23.645], [8.444, 0.871, 21.542], [0.592, 1.031, 23.836], [6.17, 6.282, 25.645], [4.581, 6.352, 22.039], [9.874, 1.132, 12.001], [4.627, 4.802, 20.22], [2.286, 5.029, 19.483], [9.057, 7.787, 13.312], [5.903, 6.3, 20.494], [4.923, 7.992, 20.212], [8.038, 2.861, 12.677], [2.252, 2.957, 15.236], [4.16, 10.032, 12.248], [-0.26, 9.847, 18.159], [4.197, -0.473, 14.191], [9.684, 9.921, 16.335], [4.033, 3.065, 18.813], [8.147, 0.424, 16.465], [9.792, 6.269, 16.591], [7.26, 7.025, 13.324], [4.014, 0.829, 19.996], [-0.021, 2.605, 19.113], [2.301, 8.356, 16.97], [9.392, 9.205, 14.508], [4.293, 3.035, 15.154], [6.025, 2.499, 15.657], [4.751, 4.78, 14.284], [7.262, 6.322, 21.848], [2.435, 9.821, 18.169], [1.385, 1.161, 19.818], [9.29, 1.335, 19.823], [2.997, 9.22, 15.482], [5.548, 6.035, 18.433], [9.575, 6.608, 14.69], [10.048, 8.024, 20.16], [0.612, 8.108, 16.294], [8.55, 8.171, 16.901], [3.827, 5.08, 18.283], [6.028, 6.975, 15.925], [0.298, 6.416, 18.168], [5.606, 6.53, 14.177], [8.13, 5.762, 17.253], [6.986, 7.423, 17.607], [9.992, 2.545, 14.331], [0.529, 2.768, 15.907], [3.947, 1.394, 14.104]]}, "run_times": ["melt and quench of 2 cells with the learned potential PET-MAD, 64 runs (186 atoms): 2,757 to 5,511 s each on 4 vCPUs (AMD EPYC, Intel Xeon).", "r²SCAN relaxation, 128 runs (186 atoms): 140 to 1,916 s each on 16 vCPUs (AMD EPYC, Intel Xeon).", "HSE06 single point, 4 runs (186 atoms): 699 to 1,373 s each on 16 vCPUs (AMD EPYC, Intel Xeon)."]}